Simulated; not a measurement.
{"formula": "K3SiS3", "space_group": "C2/m", "property": "effective masses", "method": {"name": "r²SCAN+rVV10 without spin–orbit coupling or phonons, as the bare bands' conductivity masses, averaged over each edge's carriers at 300 K", "program": "The DFT code and BoltzTraP2 26.3.1", "known_error": "In our tests against HSE06 with spin–orbit coupling, r²SCAN's mean masses were 8% off for the electrons of 12 semiconductors and 13% off for the holes of nine, which were mostly too light."}, "notes": ["A carrier's mass is the harmonic mean over directions.", "The distance to the next band is the least at one k-point, among the states within 0.1 eV of the edge.", "Coordinates of k are in the reciprocal axes of the conventional cell.", "The remaining notes are on the crystal's structure and ground state.", "The gap in r²SCAN+rVV10 is typically 20 to 30% too narrow, by our tests."], "structure": {"cell": {"a": 8.571, "b": 12.187, "c": 8.022, "beta": 116.28}, "sites": [["K", "4e", 0.25, 0.25, 0], ["K", "4h", 0, 0.1688, 0.5], ["K", "4i", 0.2798, 0, 0.3145], ["Si", "4i", 0.3842, 0, 0.847], ["S", "4i", 0.1393, 0, 0.86], ["S", "8j", 0.0954, 0.3562, 0.2951]], "relaxed_in": "r²SCAN+rVV10", "starting_structure": "a calculated one, made by putting other elements into a structure from the Materials Project or the Crystallography Open Database and relaxing it with the learned potential PET-OMat"}, "values": {"electron_mass_mₑ": 0.63, "electron_masses_by_direction_mₑ": {"along b": 0.41, "at 6° from [10−1]": 0.51, "at 10° from [101]": 3.1}, "electron_density_of_states_mass_mₑ": 0.87, "effective_density_of_conduction_states_at_300_K_per_cm3": 2e+19, "conduction_bottom_at": "Γ", "distance_to_the_next_conduction_band_eV": 0.85, "hole_mass_mₑ": 1.8, "hole_masses_by_direction_mₑ": {"at 15° from the normal to the ab plane": 0.87, "along b": 2.3, "at 15° from a": 14}, "hole_density_of_states_mass_mₑ": 4.6, "effective_density_of_valence_states_at_300_K_per_cm3": 2.5e+20, "valence_top_at": "zone-boundary point k = (0, 0, 0.5)", "distance_to_the_next_valence_band_eV": 0.24}, "ground_state": {"method": "r²SCAN+rVV10", "program": "dft", "energy_above_hull_meV_per_atom": 0, "magnetic_order": "none"}, "run_times": {"this_property": ["r²SCAN+rVV10 single point with band energies, 6 runs (14 atoms, 3×3×3 k-mesh): from 5 s (bands at 48 k-points) to 35 s (bands at 320 k-points) on 16 vCPUs, summing to 78 s.", "BoltzTraP2, band interpolation and Boltzmann transport (14 atoms, 3 bands, 658 irreducible k-points): 17 s on 4 vCPUs (AMD EPYC).", "Together these used 22 vCPU-minutes."]}}